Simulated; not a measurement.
{"material": "amorphous SiO₂/largely crystalline HfO₂ with an oxide layer of 50% Gd and 50% Yb", "family": "dipole layers between amorphous silica and largely crystalline hafnia", "design": {"dopant": "Gd", "codopant": "Yb", "share": 50}, "added_cations_1e14_per_cm2": {"Gd": 3.63, "Yb": 3.63}, "method": "Learned potentials made this structure. NEP89 quenched the two films, and PET-MAD relaxed them, and then, with every mass set to 25 u, melted the middle of the stack at 5000 K, held it at 3200 K for 4.5 ps, cooled it to 1400 K in 9 ps and then to 100 K, and relaxed it. r²SCAN in VASP at 420 eV (PAW, Γ point, dipole correction) then relaxed it for up to 12 steps, towards 0.12 eV/Å. Atoms tagged 0 stayed where the potentials put them, and those tagged 2 moved as one body. A threshold shift is the vacuum step of a blank, which is the same stack with a layer of HfO₂, less this stack's. The learned potential is poor for open 4f shells, so it melted Y in place of Gd, and only the DFT relaxation tells the two apart. There Gd is trivalent, with its 4f electrons held in the core, so their levels are left out of the gap. The learned potential is poor for open 4f shells, so it melted Lu in place of Yb, and only the DFT relaxation tells the two apart. There Yb is trivalent, with its 4f electrons held in the core, so their levels are left out of the gap. Our DFT code has no PAW file of Eu, Gd or Yb with 4f in the core, so VASP calculated these cells. The undoped ones are our DFT code's.", "check_against_measurements": "This method missed its check: for six elements, differences between mean shifts were 0.32 V off, where 0.25 was allowed and predicting no change gives 0.44. That supports a large change's direction, and not its size. The other quantities are unchecked. Measured with Gd alone, in other stacks: about −0.35 V from a cap of unknown dose, though +0.11 V without the gate's silicon overlayer (Caraveo-Frescas et al., Applied Physics Letters, 2012). No measured shift was compared for Yb.", "limits": "There is no silicon channel, gate metal or fixed charge, and the layer was put at the interface by hand. The potentials have no explicit long-range electrostatics. PET-MAD's energies favour large dipoles more than r²SCAN's do, so it probably exaggerates differences between layers. The slab's free faces can set its gap. The melt's height is fixed by an assumed volume for each oxide, which the added thickness mostly repeats.", "note": "This is one small glass. Its step scatters from glass to glass by 0.6 to 1.2 V, depending on the layer, so only the mean of many is a prediction. A state's shares are of its weight inside VASP's PAW spheres, and another division would give other shares.", "zero_of_the_shifts": "The blank only adds HfO₂ to HfO₂, which should shift nothing, yet its vacuum step lies 0.26 ± 0.05 V from that of the stack with no layer, for an unknown cause. So the zero of these shifts is unsure by about that much, and those from the blank were mostly more negative than the measured ones.", "threshold_shift_of_all_cells_V": {"mean": -0.424, "standard_error": 0.083, "cells": 128, "mean_from_the_stack_with_no_layer": -0.159}, "r2SCAN": {"vacuum_step_hafnia_less_silica_eV": -1.532, "slab_gap_eV": 3.746, "highest_filled_state_shares": {"Si": 0.01, "O": 0.97, "Hf": 0.0, "Gd": 0.01, "Yb": 0.0}, "lowest_empty_state_shares": {"Si": 0.0, "O": 0.16, "Hf": 0.84, "Gd": 0.0, "Yb": 0.0}, "threshold_shift_V": -0.008, "largest_force_left_eV_per_angstrom": 0.05, "dopants": {"Gd": {"effective_coordination_number": 5.22, "oxygen_bond_angstrom": 2.298, "share_of_its_oxygens_on_Si": 0.76, "share_of_its_oxygens_on_Hf": 0.24}, "Yb": {"effective_coordination_number": 5.28, "oxygen_bond_angstrom": 2.233, "share_of_its_oxygens_on_Si": 0.47, "share_of_its_oxygens_on_Hf": 0.63}}, "Si_O_Si_bridges": 39, "oxygens_on_one_Si": 18, "O_O_bonds": 0}, "structure_from_the_learned_potentials": {"cell_angstrom": [10.5, 10.5, 30.0], "elements": "Si O Si O O O O Si Si Si O Si Si O O O O O Si O O O Si Si O O Si O O Si Si O Si O O O O O Si O O Si O O O O O Si Si O O O O Si Si O O O O O O Si Si O O O O Si O Si O O O Hf Hf O Hf Hf O Hf Hf O O O O O O O O O Hf Hf Hf O O O O O O O Hf Hf Hf Hf O O O O Hf O O O Hf O O Hf O O O O O Hf O O O O O Hf O O O O Hf O Hf Hf Hf Hf O O O O O Hf O O O Gd O O O O Yb Yb O O Gd Yb Gd O Yb O Gd O", "tags": "11111001000011011001110101010110000100111000010100101100000111001011101122211121121121111122211112121112121211111212221211212212111211111211122111111111111111111111", "positions_angstrom": [[6.193, 6.545, 9.859], [1.796, 2.267, 12.467], [2.762, 7.345, 12.24], [5.646, 9.487, 13.161], [9.301, 10.288, 10.508], [4.228, 0.771, 6.293], [3.615, 0.023, 8.648], [0.108, 5.125, 9.822], [8.544, 1.323, 6.409], [1.654, 8.799, 6.914], [7.317, 7.693, 6.391], [6.32, 3.353, 6.446], [7.536, 5.148, 15.077], [9.198, 4.361, 9.601], [10.498, 6.438, 8.835], [8.398, 6.336, 14.414], [4.172, 7.406, 13.08], [3.289, 8.769, 6.744], [4.272, 9.977, 7.263], [9.504, 8.593, 12.658], [6.763, 9.97, 17.73], [7.907, 0.285, 12.797], [1.027, 1.058, 6.125], [6.23, 1.998, 9.428], [3.034, 5.487, 8.31], [3.886, 4.197, 13.051], [7.544, 6.204, 7.033], [8.545, 4.014, 18.209], [8.376, 9.32, 8.274], [8.854, 3.136, 16.9], [8.729, 3.465, 10.868], [3.107, 3.1, 7.42], [0.102, 6.146, 7.255], [7.594, 2.522, 5.861], [7.888, 10.376, 5.994], [0.165, 5.456, 11.395], [9.104, 5.886, 6.726], [1.35, 9.315, 8.455], [4.581, 8.652, 14.064], [1.53, 0.86, 10.26], [2.896, 6.269, 10.948], [2.081, 4.222, 7.955], [1.308, 1.248, 7.73], [0.946, 4.78, 6.947], [2.177, 1.953, 5.346], [4.808, 7.346, 9.358], [8.712, 1.345, 8.054], [9.187, 10.077, 12.13], [7.343, 9.203, 6.994], [6.665, 4.953, 6.453], [9.971, 2.446, 11.18], [1.139, 9.95, 5.866], [6.949, 0.531, 9.545], [3.842, 6.038, 9.628], [8.544, 0.18, 9.178], [5.803, 9.532, 7.385], [6.145, 2.661, 7.924], [0.892, 7.412, 6.605], [7.179, 6.339, 8.612], [8.173, 4.29, 12.132], [1.303, 4.054, 9.401], [0.753, 1.488, 11.526], [2.012, 0.276, 8.842], [4.918, 3.121, 5.608], [5.202, 5.172, 10.152], [10.025, 1.533, 5.765], [1.702, 6.65, 13.284], [6.422, 0.368, 13.535], [4.944, 2.29, 10.3], [3.613, 2.255, 6.119], [7.36, 2.815, 10.345], [0.107, 0.333, 12.507], [2.137, 9.675, 22.805], [9.143, 8.003, 23.935], [0.404, 5.567, 22.326], [5.733, 7.109, 18.366], [9.159, 2.72, 21.849], [4.413, 4.221, 14.979], [9.152, 4.577, 22.832], [1.467, 4.138, 16.75], [5.815, 7.821, 20.208], [7.393, 6.758, 24.063], [5.116, 8.162, 15.503], [7.42, 1.136, 21.462], [5.641, 1.611, 23.509], [5.802, 1.57, 19.102], [1.148, 8.165, 15.712], [1.02, 0.41, 15.015], [3.92, 3.685, 21.264], [4.081, 0.284, 17.432], [3.884, 0.276, 23.342], [7.385, 0.275, 23.353], [5.64, 8.012, 23.928], [3.87, 6.474, 20.369], [0.242, 8.909, 20.643], [2.181, 1.685, 19.822], [1.129, 10.386, 17.735], [3.895, 9.198, 24.645], [2.194, 3.505, 14.933], [9.143, 1.607, 23.525], [10.154, 7.359, 16.725], [3.881, 5.655, 18.317], [3.94, 0.583, 19.457], [3.904, 5.57, 22.325], [7.668, 8.784, 20.248], [2.142, 1.611, 23.507], [2.931, 7.49, 18.17], [2.132, 7.104, 22.128], [7.141, 5.383, 18.437], [4.076, 1.194, 21.52], [10.438, 2.676, 16.862], [0.222, 5.492, 16.325], [2.146, 2.684, 21.665], [5.654, 4.584, 22.822], [7.02, 6.943, 11.14], [0.382, 0.273, 23.352], [5.634, 7.104, 22.122], [3.893, 6.756, 24.066], [3.482, 5.301, 16.341], [0.389, 9.193, 24.653], [0.238, 1.167, 21.517], [7.328, 0.164, 19.538], [7.383, 9.196, 24.653], [8.982, 8.931, 16.146], [2.152, 4.581, 22.823], [0.394, 6.752, 24.072], [7.416, 6.194, 20.36], [7.408, 5.568, 22.325], [9.276, 0.455, 19.052], [0.371, 7.78, 18.499], [0.372, 6.204, 20.429], [5.642, 9.676, 22.793], [5.914, 1.147, 16.84], [2.589, 9.564, 19.838], [0.71, 0.144, 19.691], [9.337, 7.543, 19.99], [5.646, 2.71, 21.771], [2.139, 8.007, 23.933], [5.614, 1.682, 13.11], [2.273, 4.508, 18.514], [0.375, 3.633, 21.308], [9.146, 7.1, 22.127], [9.137, 9.671, 22.807], [1.927, 7.642, 19.978], [8.482, 7.047, 18.098], [7.415, 3.639, 21.274], [2.199, 8.798, 11.956], [2.788, 1.393, 14.331], [6.534, 0.284, 15.16], [5.435, 4.435, 18.579], [6.86, 5.78, 16.423], [4.634, 2.412, 15.736], [1.032, 9.017, 13.748], [9.964, 0.362, 16.559], [6.261, 4.606, 14.209], [7.98, 1.767, 16.915], [8.756, 6.49, 12.294], [2.703, 9.138, 16.788], [5.749, 3.515, 11.94], [5.286, 9.675, 20.035], [6.925, 8.17, 16.621], [8.469, 3.893, 15.511], [1.76, 4.511, 12.839], [3.281, 9.619, 14.478]]}, "structure_after_r2SCAN": {"cell_angstrom": [10.5, 10.5, 30.0], "elements": "Si O Si O O O O Si Si Si O Si Si O O O O O Si O O O Si Si O O Si O O Si Si O Si O O O O O Si O O Si O O O O O Si Si O O O O Si Si O O O O O O Si Si O O O O Si O Si O O O Hf Hf O Hf Hf O Hf Hf O O O O O O O O O Hf Hf Hf O O O O O O O Hf Hf Hf Hf O O O O Hf O O O Hf O O Hf O O O O O Hf O O O O O Hf O O O O Hf O Hf Hf Hf Hf O O O O O Hf O O O Gd O O O O Yb Yb O O Gd Yb Gd O Yb O Gd O", "tags": "11111001000011011001110101010110000100111000010100101100000111001011101122211121121121111122211112121112121211111212221211212212111211111211122111111111111111111111", "positions_angstrom": [[6.181, 6.636, 9.828], [1.911, 2.385, 12.419], [2.838, 7.489, 12.174], [5.826, 9.56, 13.029], [9.362, 10.359, 10.484], [4.228, 0.771, 6.293], [3.615, 0.023, 8.648], [0.148, 5.131, 9.822], [8.544, 1.323, 6.409], [1.654, 8.799, 6.914], [7.317, 7.693, 6.391], [6.32, 3.353, 6.446], [7.748, 5.281, 14.98], [9.221, 4.407, 9.59], [10.498, 6.438, 8.835], [8.569, 6.451, 14.249], [4.279, 7.515, 12.955], [3.289, 8.769, 6.744], [4.272, 9.977, 7.263], [9.574, 8.739, 12.65], [7.085, 10.125, 17.642], [7.992, 0.494, 12.724], [1.027, 1.058, 6.125], [6.26, 2.001, 9.429], [3.034, 5.487, 8.31], [3.988, 4.31, 13.051], [7.544, 6.204, 7.033], [8.772, 4.17, 18.094], [8.376, 9.32, 8.274], [9.104, 3.296, 16.786], [8.761, 3.502, 10.851], [3.107, 3.1, 7.42], [0.102, 6.146, 7.255], [7.594, 2.522, 5.861], [7.888, 10.376, 5.994], [0.237, 5.486, 11.385], [9.104, 5.886, 6.726], [1.35, 9.315, 8.455], [4.787, 8.711, 13.956], [1.559, 0.915, 10.246], [2.904, 6.404, 10.893], [2.081, 4.222, 7.955], [1.308, 1.248, 7.73], [0.946, 4.78, 6.947], [2.177, 1.953, 5.346], [4.805, 7.401, 9.264], [8.712, 1.345, 8.054], [9.264, 10.216, 12.11], [7.343, 9.203, 6.994], [6.665, 4.953, 6.453], [10.038, 2.545, 11.191], [1.139, 9.95, 5.866], [6.946, 0.517, 9.552], [3.842, 6.106, 9.588], [8.544, 0.18, 9.178], [5.803, 9.532, 7.385], [6.145, 2.661, 7.924], [0.892, 7.412, 6.605], [7.179, 6.339, 8.612], [8.164, 4.373, 12.064], [1.315, 4.044, 9.396], [0.836, 1.607, 11.511], [2.012, 0.276, 8.842], [4.918, 3.121, 5.608], [5.198, 5.263, 10.157], [10.025, 1.533, 5.765], [1.79, 6.82, 13.244], [6.514, 0.462, 13.468], [4.99, 2.34, 10.308], [3.613, 2.255, 6.119], [7.435, 2.788, 10.312], [0.177, 0.465, 12.499], [2.464, 9.897, 22.665], [9.47, 8.226, 23.795], [0.73, 5.789, 22.187], [6.048, 7.315, 18.245], [9.489, 2.948, 21.729], [4.591, 4.348, 14.956], [9.479, 4.8, 22.692], [1.732, 4.288, 16.76], [6.137, 8.027, 20.077], [7.72, 6.981, 23.923], [5.439, 8.173, 15.322], [7.732, 1.355, 21.332], [5.968, 1.833, 23.37], [6.108, 1.741, 18.963], [1.414, 8.314, 15.656], [1.292, 0.53, 14.924], [4.247, 3.906, 21.156], [4.378, 0.422, 17.354], [4.211, 0.498, 23.202], [7.712, 0.497, 23.214], [5.967, 8.234, 23.789], [4.195, 6.693, 20.258], [0.552, 9.132, 20.526], [2.503, 1.892, 19.708], [1.416, 10.617, 17.64], [4.222, 9.42, 24.505], [2.443, 3.578, 14.983], [9.47, 1.83, 23.385], [10.441, 7.509, 16.661], [4.164, 5.859, 18.242], [4.25, 0.765, 19.36], [4.23, 5.792, 22.185], [7.981, 8.994, 20.146], [2.469, 1.834, 23.367], [3.232, 7.687, 18.078], [2.459, 7.327, 21.988], [7.432, 5.593, 18.338], [4.398, 1.422, 21.395], [10.689, 2.848, 16.789], [0.514, 5.637, 16.261], [2.479, 2.907, 21.533], [5.98, 4.806, 22.682], [7.003, 7.093, 11.091], [0.709, 0.496, 23.212], [5.961, 7.326, 21.983], [4.22, 6.979, 23.926], [3.708, 5.453, 16.301], [0.716, 9.416, 24.514], [0.564, 1.392, 21.395], [7.639, 0.352, 19.432], [7.71, 9.418, 24.514], [9.293, 9.075, 16.013], [2.479, 4.804, 22.684], [0.72, 6.975, 23.932], [7.725, 6.408, 20.244], [7.735, 5.79, 22.185], [9.577, 0.653, 18.948], [0.679, 8.011, 18.394], [0.684, 6.432, 20.307], [5.969, 9.898, 22.653], [6.185, 1.29, 16.764], [2.879, 9.781, 19.711], [1.015, 0.368, 19.587], [9.651, 7.775, 19.879], [5.972, 2.937, 21.651], [2.466, 8.229, 23.794], [5.572, 1.724, 13.117], [2.558, 4.726, 18.497], [0.704, 3.853, 21.198], [9.473, 7.322, 21.987], [9.464, 9.893, 22.668], [2.23, 7.867, 19.864], [8.797, 7.238, 18.011], [7.741, 3.857, 21.169], [2.279, 8.954, 11.914], [3.121, 1.506, 14.173], [6.693, 0.346, 15.085], [5.728, 4.668, 18.528], [7.186, 5.963, 16.348], [4.94, 2.59, 15.742], [1.143, 9.164, 13.718], [10.248, 0.535, 16.47], [6.423, 4.721, 14.204], [8.246, 1.913, 16.773], [8.835, 6.638, 12.136], [2.934, 9.342, 16.707], [5.819, 3.624, 11.9], [5.588, 9.871, 19.942], [7.209, 8.353, 16.472], [8.732, 4.049, 15.388], [1.822, 4.638, 12.942], [3.539, 9.703, 14.442]]}, "run_times": ["melt and quench of 2 cells with the learned potential PET-MAD, 64 runs (164 atoms): 2,868 to 4,470 s each on 4 vCPUs (AMD EPYC, Intel Xeon).", "r²SCAN relaxation in VASP, 128 runs (164 atoms): 917 to 5,126 s each on 16 vCPUs (AMD EPYC, Intel Xeon).", "HSE06 single point in VASP, 4 runs (164 atoms): 1,371 to 2,022 s each on 16 vCPUs (AMD EPYC, Intel Xeon)."]}